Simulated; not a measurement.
{"material": "amorphous SiO₂/largely crystalline HfO₂ with an oxide layer of 75% Mg and 25% V", "family": "dipole layers between amorphous silica and largely crystalline hafnia", "design": {"dopant": "V", "codopant": "Mg", "share": 75}, "added_cations_1e14_per_cm2": {"Mg": 5.44, "V": 1.81}, "method": "Learned potentials made this structure. NEP89 quenched the two films, and PET-MAD relaxed them, and then, with every mass set to 25 u, melted the middle of the stack at 5000 K, held it at 3200 K for 4.5 ps, cooled it to 1400 K in 9 ps and then to 100 K, and relaxed it. r²SCAN at 500 eV (PAW, Γ point, dipole correction) then relaxed it for up to 12 steps, towards 0.12 eV/Å. Atoms tagged 0 stayed where the potentials put them, and those tagged 2 moved as one body. The undoped stacks' and crystalline oxides' values were calculated beforehand in the DFT code, with the same PAW files. A threshold shift is the vacuum step of a blank, which is the same stack with a layer of HfO₂, less this stack's.", "check_against_measurements": "This method missed its check: for six elements, differences between mean shifts were 0.32 V off, where 0.25 was allowed and predicting no change gives 0.44. That supports a large change's direction, and not its size. The other quantities are unchecked. No measured shift was compared for V.", "limits": "There is no silicon channel, gate metal or fixed charge, and the layer was put at the interface by hand. The potentials have no explicit long-range electrostatics. PET-MAD's energies favour large dipoles more than r²SCAN's do, so it probably exaggerates differences between layers. The slab's free faces can set its gap. The melt's height is fixed by an assumed volume for each oxide, which the added thickness mostly repeats.", "note": "This is one small glass. Its step scatters from glass to glass by 0.6 to 1.2 V, depending on the layer, so only the mean of many is a prediction. A state's shares are as the DFT code divides it among the atoms, and another division would give other shares.", "zero_of_the_shifts": "The blank only adds HfO₂ to HfO₂, which should shift nothing, yet its vacuum step lies 0.26 ± 0.05 V from that of the stack with no layer, for an unknown cause. So the zero of these shifts is unsure by about that much, and those from the blank were mostly more negative than the measured ones.", "threshold_shift_of_all_cells_V": {"mean": -0.298, "standard_error": 0.081, "cells": 127, "mean_from_the_stack_with_no_layer": -0.029}, "r2SCAN": {"vacuum_step_hafnia_less_silica_eV": 0.902, "slab_gap_eV": 1.935, "highest_filled_state_shares": {"O": 0.94, "Si": 0.01, "Hf": 0.05, "V": 0.0, "Mg": 0.0}, "lowest_empty_state_shares": {"O": 0.26, "Si": 0.0, "Hf": 0.02, "V": 0.72, "Mg": 0.0}, "threshold_shift_V": -2.52, "largest_force_left_eV_per_angstrom": 0.971, "dopants": {"Mg": {"effective_coordination_number": 4.21, "oxygen_bond_angstrom": 2.031, "share_of_its_oxygens_on_Si": 0.36, "share_of_its_oxygens_on_Hf": 0.59}, "V": {"effective_coordination_number": 4.12, "oxygen_bond_angstrom": 1.734, "share_of_its_oxygens_on_Si": 0.12, "share_of_its_oxygens_on_Hf": 0.5}}, "Si_O_Si_bridges": 41, "oxygens_on_one_Si": 14, "O_O_bonds": 0}, "structure_from_the_learned_potentials": {"cell_angstrom": [10.5, 10.5, 28.0], "elements": "O O O O Si O Si O O O O O Si O O Si Si Si O Si Si O O O Si O Si O O Si O O O Si O O O O O Si Si O O Si O O O O O Si Si O O O O O O Si Si O Si O O O Si Si O O Si O O Si O O Hf Hf O O O O O O O O O Hf Hf O Hf O Hf Hf Hf Hf O O Hf O Hf O O O O O O O O Hf Hf O Hf Hf Hf O O O Hf O O O O O O Hf O Hf O O O O O O Hf Hf O O O Hf O O O O Hf Hf O V Mg O O Mg V O Mg O O O Mg O O O Mg Mg O", "tags": "1011000011011110101110010000111011011111000100010111010000001110010100101121121211222112121112222122121112122222112222212112111112122121111222121111111111111111111", "positions_angstrom": [[6.757, 6.852, 12.204], [8.443, 6.073, 7.564], [7.673, 5.643, 9.94], [6.202, 1.918, 10.665], [9.724, 2.888, 8.045], [2.887, 0.908, 7.75], [4.263, 3.494, 6.718], [10.034, 6.24, 5.554], [0.855, 8.733, 9.887], [2.809, 10.22, 11.965], [4.219, 4.968, 6.051], [5.048, 6.295, 10.131], [3.344, 1.782, 9.042], [6.013, 4.41, 11.503], [0.694, 7.044, 12.063], [7.697, 0.242, 5.575], [10.167, 7.037, 18.473], [8.454, 5.959, 5.931], [8.164, 0.496, 11.324], [0.876, 7.194, 10.497], [6.419, 5.878, 10.96], [3.634, 6.554, 7.912], [2.22, 6.694, 5.748], [10.455, 1.397, 11.747], [1.938, 1.7, 6.663], [7.77, 4.581, 5.341], [6.352, 8.117, 5.835], [4.83, 7.526, 5.69], [10.085, 6.504, 9.845], [6.596, 0.336, 10.793], [8.396, 3.136, 11.37], [3.028, 2.708, 5.962], [8.916, 8.845, 8.773], [9.016, 5.64, 9.014], [8.655, 2.882, 6.858], [9.323, 1.876, 9.267], [8.394, 6.696, 14.438], [2.515, 5.027, 14.868], [2.312, 2.406, 10.107], [9.188, 1.79, 10.886], [7.491, 9.409, 8.218], [9.236, 10.458, 5.132], [0.541, 7.594, 7.649], [3.996, 9.942, 10.937], [6.641, 9.567, 5.103], [3.904, 3.24, 8.31], [10.012, 4.357, 8.68], [6.656, 9.972, 9.443], [6.643, 8.289, 7.418], [3.776, 7.057, 9.477], [6.797, 3.024, 11.708], [3.804, 8.578, 9.989], [7.672, 0.173, 7.209], [2.603, 5.598, 17.382], [0.144, 10.117, 7.416], [0.609, 8.67, 5.248], [5.844, 3.1, 6.547], [0.024, 8.908, 8.497], [0.727, 7.261, 6.048], [7.322, 1.73, 5.023], [7.307, 7.66, 13.559], [2.521, 4.063, 12.195], [2.323, 6.383, 10.082], [1.306, 0.767, 5.491], [0.179, 10.134, 5.786], [7.424, 2.373, 14.578], [0.671, 2.4, 7.464], [6.148, 8.26, 14.467], [3.73, 6.478, 6.315], [7.495, 7.1, 5.289], [4.159, 0.651, 9.838], [7.357, 3.101, 5.929], [1.445, 10.205, 15.89], [4.547, 1.69, 19.364], [7.457, 7.087, 22.549], [0.312, 3.564, 18.297], [0.906, 2.789, 16.528], [8.605, 1.837, 22.977], [6.195, 3.641, 17.968], [8.931, 3.588, 21.164], [9.412, 10.415, 17.343], [9.779, 2.28, 19.3], [3.354, 5.333, 22.974], [0.957, 3.584, 20.971], [0.918, 8.836, 22.93], [3.362, 0.086, 19.086], [2.568, 1.45, 16.169], [8.606, 8.835, 22.977], [7.772, 3.409, 19.171], [6.205, 3.589, 20.964], [7.869, 10.172, 18.494], [5.584, 1.756, 17.485], [3.268, 7.385, 18.547], [7.457, 3.587, 22.55], [3.36, 8.84, 22.973], [6.164, 8.838, 22.918], [4.796, 8.839, 21.444], [8.817, 6.833, 17.575], [10.048, 8.837, 21.455], [3.36, 1.837, 22.973], [4.71, 5.913, 19.079], [3.676, 3.587, 21.156], [6.468, 10.143, 17.078], [3.85, 10.34, 14.765], [2.109, 8.985, 18.99], [3.681, 7.088, 21.164], [4.047, 0.277, 17.195], [4.796, 1.839, 21.443], [7.46, 0.086, 22.55], [0.916, 1.838, 22.932], [10.048, 1.838, 21.456], [2.21, 3.586, 22.554], [0.701, 9.741, 17.657], [6.567, 2.506, 13.193], [8.929, 7.09, 21.159], [6.16, 5.338, 22.921], [2.21, 7.087, 22.554], [6.207, 7.086, 20.962], [0.959, 7.09, 20.97], [6.418, 6.004, 16.837], [3.68, 0.09, 21.157], [1.756, 0.981, 18.165], [2.185, 2.092, 14.068], [2.214, 0.087, 22.555], [4.555, 8.83, 19.326], [5.05, 9.298, 15.871], [8.092, 3.82, 14.996], [0.04, 5.54, 19.116], [0.078, 5.44, 15.962], [0.912, 5.341, 22.922], [3.957, 7.918, 16.797], [8.602, 5.34, 22.973], [4.794, 5.337, 21.446], [6.667, 6.714, 18.837], [6.164, 1.84, 22.917], [1.436, 7.489, 14.849], [7.753, 5.341, 19.601], [8.175, 5.482, 16.192], [0.905, 7.47, 17.417], [8.933, 0.087, 21.164], [0.958, 0.086, 20.974], [6.208, 0.086, 20.964], [10.272, 7.708, 13.66], [10.044, 5.34, 21.449], [8.462, 8.706, 13.059], [1.578, 6.141, 16.007], [1.884, 1.487, 11.92], [0.286, 3.974, 13.703], [3.913, 2.852, 16.756], [2.59, 4.313, 10.329], [1.921, 3.817, 13.753], [6.416, 1.857, 15.669], [2.186, 9.645, 14.094], [5.493, 9.999, 11.652], [0.351, 9.505, 13.455], [10.022, 8.505, 19.214], [9.295, 0.093, 13.075], [8.777, 1.489, 14.338], [8.997, 3.945, 17.512], [7.18, 1.495, 18.856], [4.58, 4.665, 17.423], [9.952, 2.9, 15.188], [7.32, 8.482, 19.176]]}, "structure_after_r2SCAN": {"cell_angstrom": [10.5, 10.5, 28.0], "elements": "O O O O Si O Si O O O O O Si O O Si Si Si O Si Si O O O Si O Si O O Si O O O Si O O O O O Si Si O O Si O O O O O Si Si O O O O O O Si Si O Si O O O Si Si O O Si O O Si O O Hf Hf O O O O O O O O O Hf Hf O Hf O Hf Hf Hf Hf O O Hf O Hf O O O O O O O O Hf Hf O Hf Hf Hf O O O Hf O O O O O O Hf O Hf O O O O O O Hf Hf O O O Hf O O O O Hf Hf O V Mg O O Mg V O Mg O O O Mg O O O Mg Mg O", "tags": "1011000011011110101110010000111011011111000100010111010000001110010100101121121211222112121112222122121112122222112222212112111112122121111222121111111111111111111", "positions_angstrom": [[6.694, 6.957, 12.09], [8.443, 6.073, 7.564], [7.686, 5.661, 9.916], [6.284, 1.959, 10.488], [9.724, 2.888, 8.045], [2.887, 0.908, 7.75], [4.263, 3.494, 6.718], [10.034, 6.24, 5.554], [0.843, 8.76, 9.886], [2.811, 10.166, 11.907], [4.219, 4.968, 6.051], [5.052, 6.282, 10.083], [3.33, 1.791, 9.039], [6.086, 4.423, 11.481], [0.771, 7.035, 12.076], [7.697, 0.242, 5.575], [10.476, 7.15, 18.038], [8.454, 5.959, 5.931], [8.178, 0.487, 11.273], [0.884, 7.227, 10.521], [6.418, 5.896, 10.919], [3.634, 6.554, 7.912], [2.22, 6.694, 5.748], [10.506, 1.286, 11.668], [1.938, 1.7, 6.663], [7.77, 4.581, 5.341], [6.352, 8.117, 5.835], [4.83, 7.526, 5.69], [10.108, 6.515, 9.844], [6.618, 0.375, 10.748], [8.482, 3.137, 11.262], [3.028, 2.708, 5.962], [8.913, 8.835, 8.753], [9.033, 5.662, 9.02], [8.655, 2.882, 6.858], [9.357, 1.834, 9.225], [8.326, 6.65, 14.247], [2.613, 5.087, 14.624], [2.258, 2.412, 10.055], [9.228, 1.739, 10.85], [7.491, 9.409, 8.218], [9.236, 10.458, 5.132], [0.541, 7.594, 7.649], [4.032, 9.95, 10.912], [6.641, 9.567, 5.103], [3.904, 3.24, 8.31], [10.012, 4.357, 8.68], [6.638, 9.956, 9.429], [6.643, 8.289, 7.418], [3.782, 7.068, 9.471], [6.878, 3.034, 11.575], [3.866, 8.6, 9.944], [7.672, 0.173, 7.209], [2.992, 6.067, 16.941], [0.144, 10.117, 7.416], [0.609, 8.67, 5.248], [5.844, 3.1, 6.547], [0.024, 8.908, 8.497], [0.727, 7.261, 6.048], [7.322, 1.73, 5.023], [7.432, 7.738, 13.362], [2.396, 4.302, 11.99], [2.312, 6.446, 10.021], [1.306, 0.767, 5.491], [0.179, 10.134, 5.786], [7.484, 2.224, 14.386], [0.671, 2.4, 7.464], [6.447, 8.659, 14.203], [3.73, 6.478, 6.315], [7.495, 7.1, 5.289], [4.162, 0.693, 9.843], [7.357, 3.101, 5.929], [1.671, 10.515, 15.715], [4.848, 1.909, 19.07], [7.911, 7.24, 22.228], [0.891, 3.616, 18.006], [1.315, 3.003, 16.144], [9.058, 1.99, 22.655], [6.908, 3.867, 17.269], [9.385, 3.742, 20.842], [9.626, 10.736, 17.416], [10.192, 2.468, 18.994], [3.808, 5.487, 22.653], [1.411, 3.738, 20.65], [1.372, 8.99, 22.608], [3.613, 0.303, 18.825], [2.953, 1.635, 15.824], [9.06, 8.988, 22.656], [8.357, 3.606, 18.797], [6.659, 3.742, 20.643], [8.093, 10.473, 18.607], [5.926, 2.021, 17.323], [3.844, 7.644, 18.17], [7.911, 3.74, 22.229], [3.814, 8.994, 22.652], [6.618, 8.992, 22.597], [5.25, 8.992, 21.122], [9.036, 6.848, 17.282], [10.502, 8.991, 21.133], [3.813, 1.991, 22.652], [5.138, 6.06, 18.764], [4.13, 3.74, 20.835], [6.722, 10.439, 17.193], [4.005, 10.679, 14.562], [2.503, 9.143, 18.464], [4.134, 7.241, 20.842], [4.336, 0.565, 16.96], [5.25, 1.992, 21.122], [7.914, 0.239, 22.229], [1.369, 1.992, 22.61], [10.502, 1.992, 21.134], [2.664, 3.739, 22.232], [0.916, 9.972, 17.439], [6.644, 2.379, 12.993], [9.383, 7.244, 20.837], [6.614, 5.491, 22.6], [2.664, 7.24, 22.233], [6.66, 7.239, 20.641], [1.413, 7.243, 20.649], [6.595, 6.281, 16.548], [4.134, 0.243, 20.836], [2.017, 1.297, 17.977], [2.442, 2.205, 13.737], [2.668, 0.24, 22.234], [4.96, 9.086, 19.065], [5.491, 9.835, 15.595], [8.053, 3.696, 14.826], [0.495, 5.671, 18.658], [0.254, 6.125, 15.111], [1.366, 5.495, 22.601], [4.594, 8.329, 16.512], [9.056, 5.493, 22.652], [5.247, 5.49, 21.124], [7.112, 6.91, 18.545], [6.618, 1.993, 22.596], [2.207, 7.71, 14.487], [8.154, 5.48, 19.285], [8.235, 5.412, 15.983], [0.981, 7.745, 16.832], [9.386, 0.24, 20.843], [1.412, 0.24, 20.653], [6.661, 0.24, 20.643], [10.347, 7.584, 13.725], [10.498, 5.494, 21.128], [8.712, 8.58, 12.801], [1.916, 6.509, 15.57], [1.927, 1.46, 11.877], [0.28, 3.882, 13.611], [4.297, 3.129, 16.531], [2.414, 4.351, 10.148], [1.932, 3.902, 13.561], [6.401, 1.49, 15.324], [2.368, 9.69, 14.02], [5.511, 10.075, 11.631], [0.43, 9.406, 13.67], [10.461, 8.552, 18.9], [9.469, -0.024, 13.014], [8.877, 1.407, 14.213], [9.571, 4.018, 17.063], [7.441, 1.881, 18.769], [5.069, 4.943, 17.019], [10.004, 2.878, 15.183], [7.818, 8.628, 18.961]]}, "run_times": ["melt and quench of 2 cells with the learned potential PET-MAD, 64 runs (163 atoms): 3,228 to 6,364 s each on 4 vCPUs (AMD EPYC, Intel Xeon).", "r²SCAN relaxation, 128 runs (163 atoms): 107 to 753 s each on 16 vCPUs (AMD EPYC, Intel Xeon).", "HSE06 single point, 4 runs (163 atoms): 547 to 902 s each on 16 vCPUs (AMD EPYC, Intel Xeon)."]}